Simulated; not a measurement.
{"material": "amorphous Sc₀.₉Mg₀.₁O₁.₂₄N₀.₁₄ on GaP", "family": "amorphous insulators on silicon, germanium and other cubic channels", "design": {"channel": "GaP", "host": "Sc", "guest": "Mg", "share": 0.1, "nitrogen": 0.1}, "what": "one cell of amorphous Sc₀.₉Mg₀.₁O₁.₂₄N₀.₁₄", "formula": "Mg5Sc43N7O59", "method": "Quenched from the melt with the learned potential PET-MAD, which also gave the vibrations, and relaxed with its cell in r²SCAN (our DFT code). The gap with vibrations is from one snapshot, so its difference from the gap at rest is noisy. A gap is at Γ. It passes over one filled level for every 20 anions, and up to as many empty ones that are spread over fewer than ten atoms. Our DFT code is version 0.2.0, and VASP is version 6.6.1, in our patched build r10. PET-MAD gives forces in two ways, as the gradient of its energy and by a quicker direct prediction, which needn't agree with it. This cell was quenched with the gradient, and the glasses in the method's own check against measurements with the direct forces. The optical permittivity is from r²SCAN in VASP.", "check_against_measurements": {"summary": "This method failed its check, against internal photoemission from one group on 12 channels and photoemission from seven groups on silicon. Between channels, a change in the insulator's conduction edge over the channel's valence edge was 0.68 eV off (root mean square), where 0.5 was allowed and predicting no change gives 0.70. A change of insulator was 0.69 eV off for electrons, against 0.64, and 0.87 for holes, against 0.92. Without silica, both were about twice as far off as predicting no change. Against internal photoemission, the conduction edges of insulators other than silica lay 0.5 eV too low on silicon, on average, and 0.5 eV too high on germanium. Barriers for holes were 0.7 eV too high on average, and Al₂O₃'s and HfO₂'s on silicon 0.9 to 2.3 eV too high. Nine of the alloy channels weren't compared, SiGe among them. The channel's gap, which the barrier for electrons subtracts, is unchecked, as are the density, the permittivity and the bonds.", "properties": {}}, "caveats": ["By our own rule, a cell is partly crystallised if its cations' strongest Bragg peak is over half a perfect crystal's. Glassy ones have 0.15 to 0.4 of it, and some lie between.", "The hybrid's gaps of these glasses can miss those of real films by about 2 eV either way. Silica's is 9.9 eV against a measured 8.9 (Afanas'ev and Stesmans, 2000)."], "quench_ps": 13.8, "partly_crystallised": false, "density_g_cm3": 3.646, "optical_permittivity_zz": 4.372, "gap_ev": {"r2scan": 3.507, "hse06": 4.556, "dielectric_dependent_pbe0": 5.122, "dielectric_dependent_pbe0_with_vibrations": 4.985}, "cations": {"Mg": {"anions_around": 4.8, "median_bond_angstrom": 2.051}, "Sc": {"anions_around": 5.814, "median_bond_angstrom": 2.11}}, "largest_force_left_ev_angstrom": 0.036, "structure_from_learned_potential": {"lattice_angstrom": [[11.219, 0.0, 0.0], [0.0, 11.219, 0.0], [0.0, 0.0, 11.219]], "sites_fractional": [["O", 0.1645, 0.5414, 0.1373], ["Mg", 0.2963, 0.9788, 0.9973], ["N", 0.0509, 0.7264, 0.9922], ["O", 0.5419, 0.3539, 0.8926], ["Sc", 0.7003, 0.2033, 0.6604], ["O", 0.728, 0.4082, 0.0593], ["Sc", 0.7992, 0.7346, 0.5847], ["Sc", 0.9697, 0.6021, 0.1226], ["Sc", 0.3557, 0.8479, 0.2918], ["O", 0.4564, 0.3039, 0.2421], ["O", 0.3949, 0.6592, 0.3042], ["Sc", 0.6439, 0.964, 0.4306], ["O", 0.9106, 0.2479, 0.2476], ["Sc", 0.9035, 0.8921, 0.3443], ["O", 0.267, 0.4408, 0.3404], ["Sc", 0.8789, 0.3436, 0.958], ["Sc", 0.3588, 0.8436, 0.7544], ["Sc", 0.037, 0.1114, 0.9716], ["N", 0.0617, 0.2766, 0.8887], ["Sc", 0.2244, 0.6664, 0.0165], ["O", 0.1034, 0.6511, 0.7194], ["O", 0.6394, 0.3782, 0.6413], ["O", 0.7986, 0.2845, 0.7983], ["O", 0.4771, 0.1668, 0.0264], ["O", 0.1842, 0.278, 0.1647], ["Sc", 0.1414, 0.742, 0.5522], ["O", 0.1366, 0.0023, 0.0654], ["O", 0.7447, 0.3189, 0.4182], ["Sc", 0.7775, 0.3867, 0.2452], ["N", 0.6501, 0.6745, 0.5073], ["O", 0.6453, 0.0845, 0.7927], ["Sc", 0.0499, 0.3624, 0.2526], ["O", 0.7334, 0.8322, 0.3096], ["N", 0.6471, 0.5246, 0.2862], ["O", 0.2096, 0.8757, 0.8542], ["O", 0.2112, 0.8428, 0.4114], ["O", 0.5295, 0.7901, 0.7233], ["Sc", 0.9503, 0.5456, 0.7063], ["Sc", 0.8097, 0.1088, 0.1826], ["O", 0.2671, 0.4151, 0.634], ["Sc", 0.4491, 0.3857, 0.6105], ["Sc", 0.1699, 0.0272, 0.7561], ["Sc", 0.07, 0.8524, 0.1283], ["O", 0.5867, 0.7512, 0.1163], ["Mg", 0.9504, 0.6213, 0.3997], ["Mg", 0.1397, 0.4187, 0.5133], ["Sc", 0.2312, 0.2896, 0.7732], ["O", 0.5943, 0.1092, 0.5407], ["O", 0.2882, 0.1013, 0.4083], ["O", 0.4112, 0.2236, 0.7026], ["O", 0.9237, 0.4968, 0.2809], ["Sc", 0.4521, 0.484, 0.2999], ["O", 0.942, 0.7819, 0.4872], ["O", 0.388, 0.9478, 0.149], ["Sc", 0.7497, 0.8355, 0.1092], ["Sc", 0.976, 0.2448, 0.7242], ["O", 0.0266, 0.3971, 0.6544], ["O", 0.4336, 0.2742, 0.4645], ["O", 0.6696, 0.2301, 0.1983], ["Sc", 0.9132, 0.1928, 0.4249], ["Sc", 0.2958, 0.2613, 0.3134], ["O", 0.9971, 0.7318, 0.2562], ["Sc", 0.5269, 0.0504, 0.148], ["Sc", 0.6863, 0.4932, 0.4828], ["N", 0.9668, 0.0138, 0.8188], ["O", 0.1174, 0.5919, 0.4531], ["O", 0.9864, 0.4237, 0.0714], ["O", 0.869, 0.1603, 0.0151], ["Sc", 0.2149, 0.6173, 0.2952], ["O", 0.3708, 0.6906, 0.9026], ["Sc", 0.0389, 0.8022, 0.825], ["O", 0.7941, 0.0562, 0.3597], ["Sc", 0.9244, 0.9811, 0.6234], ["Sc", 0.444, 0.5109, 0.9129], ["N", 0.2649, 0.4545, 0.8873], ["Sc", 0.2669, 0.5634, 0.7354], ["Sc", 0.5982, 0.7119, 0.336], ["O", 0.6902, 0.0098, 0.0864], ["O", 0.0907, 0.8996, 0.6376], ["Sc", 0.6465, 0.5746, 0.0992], ["O", 0.8817, 0.7258, 0.7473], ["Sc", 0.7771, 0.0302, 0.9121], ["Mg", 0.6467, 0.9138, 0.7384], ["O", 0.8651, 0.1562, 0.6013], ["Sc", 0.6775, 0.4355, 0.811], ["N", 0.7179, 0.8543, 0.9098], ["Sc", 0.157, 0.382, 0.0182], ["O", 0.4998, 0.85, 0.4066], ["O", 0.4931, 0.504, 0.4819], ["O", 0.0698, 0.2925, 0.4137], ["O", 0.3113, 0.7148, 0.6259], ["Sc", 0.1747, 0.0, 0.4898], ["O", 0.8452, 0.5065, 0.848], ["O", 0.1345, 0.1704, 0.6575], ["Sc", 0.5861, 0.2284, 0.3663], ["O", 0.9075, 0.9404, 0.166], ["O", 0.6194, 0.6008, 0.9076], ["O", 0.4562, 0.5361, 0.7217], ["O", 0.0012, 0.0249, 0.4485], ["Sc", 0.4634, 0.1308, 0.8553], ["O", 0.4483, 0.9451, 0.8893], ["O", 0.3153, 0.9858, 0.6399], ["Mg", 0.7907, 0.6788, 0.8926], ["O", 0.8563, 0.5578, 0.5507], ["O", 0.2318, 0.766, 0.166], ["Sc", 0.4115, 0.118, 0.549], ["O", 0.4787, 0.491, 0.0927], ["O", 0.755, 0.9164, 0.5972], ["O", 0.5411, 0.0647, 0.3223], ["Sc", 0.4898, 0.6656, 0.5916], ["O", 0.8085, 0.6634, 0.0725], ["Sc", 0.5446, 0.781, 0.9329], ["Sc", 0.5553, 0.3195, 0.0792], ["O", 0.2724, 0.1267, 0.873]]}, "structure_after_r2scan": {"lattice_angstrom": [[11.311, 0.034, -0.053], [0.034, 11.257, 0.115], [-0.053, 0.115, 11.078]], "sites_fractional": [["O", 0.1647, 0.5421, 0.1335], ["Mg", 0.2936, 0.975, 0.9994], ["N", 0.0483, 0.7274, 0.9924], ["O", 0.5439, 0.3598, 0.8926], ["Sc", 0.7007, 0.2066, 0.659], ["O", 0.7299, 0.4084, 0.0598], ["Sc", 0.7998, 0.7341, 0.5812], ["Sc", 0.9701, 0.6009, 0.1208], ["Sc", 0.3517, 0.8442, 0.2927], ["O", 0.4594, 0.3063, 0.2412], ["O", 0.3931, 0.6588, 0.3032], ["Sc", 0.6445, 0.9618, 0.4314], ["O", 0.9085, 0.2459, 0.2459], ["Sc", 0.9039, 0.8941, 0.3457], ["O", 0.2697, 0.4403, 0.3412], ["Sc", 0.8796, 0.3434, 0.9591], ["Sc", 0.3567, 0.8397, 0.755], ["Sc", 0.034, 0.1088, 0.9746], ["N", 0.0617, 0.2746, 0.8913], ["Sc", 0.2234, 0.6702, 0.0123], ["O", 0.1033, 0.6534, 0.7194], ["O", 0.6365, 0.3798, 0.6422], ["O", 0.7985, 0.2855, 0.7978], ["O", 0.4809, 0.1672, 0.0253], ["O", 0.1852, 0.2796, 0.1676], ["Sc", 0.1376, 0.7453, 0.5491], ["O", 0.1371, 0.0007, 0.0692], ["O", 0.7447, 0.3141, 0.4226], ["Sc", 0.7773, 0.3867, 0.2487], ["N", 0.6496, 0.6733, 0.5091], ["O", 0.6446, 0.0847, 0.7914], ["Sc", 0.0465, 0.3573, 0.2522], ["O", 0.7355, 0.8315, 0.3125], ["N", 0.649, 0.5241, 0.2876], ["O", 0.2106, 0.8718, 0.8595], ["O", 0.2085, 0.8505, 0.4099], ["O", 0.5273, 0.7937, 0.7203], ["Sc", 0.9522, 0.548, 0.7072], ["Sc", 0.8066, 0.1091, 0.1818], ["O", 0.2676, 0.4124, 0.6315], ["Sc", 0.4481, 0.3875, 0.6101], ["Sc", 0.1703, 0.0255, 0.7596], ["Sc", 0.0691, 0.8498, 0.13], ["O", 0.5911, 0.7501, 0.119], ["Mg", 0.9516, 0.6188, 0.3996], ["Mg", 0.1378, 0.4179, 0.5126], ["Sc", 0.2308, 0.287, 0.7726], ["O", 0.5946, 0.1059, 0.5422], ["O", 0.2878, 0.1087, 0.4126], ["O", 0.4106, 0.2236, 0.7039], ["O", 0.9253, 0.4938, 0.2813], ["Sc", 0.4546, 0.486, 0.2975], ["O", 0.9454, 0.7802, 0.4874], ["O", 0.3881, 0.9462, 0.1499], ["Sc", 0.7529, 0.834, 0.1087], ["Sc", 0.9765, 0.2468, 0.7242], ["O", 0.0313, 0.4005, 0.6594], ["O", 0.4388, 0.2753, 0.4649], ["O", 0.6707, 0.2306, 0.1994], ["Sc", 0.9104, 0.1912, 0.4264], ["Sc", 0.3012, 0.2643, 0.3127], ["O", 0.9971, 0.7288, 0.2555], ["Sc", 0.527, 0.0454, 0.1463], ["Sc", 0.6846, 0.4936, 0.4852], ["N", 0.9683, 0.012, 0.82], ["O", 0.1185, 0.592, 0.4538], ["O", 0.9879, 0.4243, 0.0698], ["O", 0.8671, 0.1598, 0.0135], ["Sc", 0.2149, 0.6126, 0.2935], ["O", 0.3742, 0.6922, 0.9039], ["Sc", 0.0378, 0.803, 0.823], ["O", 0.792, 0.0544, 0.3605], ["Sc", 0.9237, 0.9807, 0.6267], ["Sc", 0.4434, 0.5139, 0.9107], ["N", 0.2659, 0.4554, 0.8856], ["Sc", 0.2639, 0.5609, 0.7283], ["Sc", 0.5993, 0.7144, 0.3317], ["O", 0.6903, 0.0084, 0.0853], ["O", 0.0913, 0.9013, 0.6389], ["Sc", 0.6493, 0.5739, 0.0968], ["O", 0.883, 0.7281, 0.7456], ["Sc", 0.775, 0.0306, 0.9115], ["Mg", 0.6462, 0.9149, 0.7341], ["O", 0.8649, 0.1551, 0.6048], ["Sc", 0.6781, 0.4376, 0.8116], ["N", 0.7179, 0.8543, 0.9089], ["Sc", 0.1573, 0.3836, 0.0179], ["O", 0.4998, 0.8455, 0.406], ["O", 0.4936, 0.5064, 0.4806], ["O", 0.063, 0.2925, 0.4184], ["O", 0.3083, 0.7174, 0.6232], ["Sc", 0.1736, 0.0058, 0.491], ["O", 0.8458, 0.5072, 0.848], ["O", 0.1333, 0.171, 0.66], ["Sc", 0.5872, 0.2254, 0.367], ["O", 0.9071, 0.9407, 0.165], ["O", 0.6205, 0.603, 0.9042], ["O", 0.4519, 0.5391, 0.7186], ["O", 0.9992, 0.026, 0.4495], ["Sc", 0.4615, 0.1244, 0.8556], ["O", 0.4481, 0.9429, 0.8915], ["O", 0.3133, 0.9879, 0.6422], ["Mg", 0.7909, 0.6794, 0.8904], ["O", 0.856, 0.5581, 0.5502], ["O", 0.2311, 0.7648, 0.1646], ["Sc", 0.4124, 0.1194, 0.5518], ["O", 0.4828, 0.4933, 0.0928], ["O", 0.7561, 0.9148, 0.5949], ["O", 0.5411, 0.0638, 0.3216], ["Sc", 0.4865, 0.6697, 0.5864], ["O", 0.8092, 0.6628, 0.0718], ["Sc", 0.5459, 0.781, 0.932], ["Sc", 0.5562, 0.32, 0.0786], ["O", 0.273, 0.1232, 0.8744]]}, "run_times": ["r²SCAN and HSE06 on the channel's crystal in our DFT code (8 atoms): 15 s on 16 vCPUs (AMD EPYC).", "melt and quench of the insulator on the channel with PET-MAD, 10 runs (226 atoms): 591 to 1,302 s each on 16 vCPUs (AMD EPYC, Intel Xeon).", "r²SCAN relaxation of the stack in our DFT code, 10 runs (226 atoms): 147 to 537 s each on 16 vCPUs (Intel Xeon).", "melt, quench and vibrations of the glass with PET-MAD, on its energy's gradient, 6 runs (114 atoms): 2,587 to 3,661 s each on 4 vCPUs (AMD EPYC, Intel Xeon).", "r²SCAN relaxation of the glass in our DFT code, 6 runs (114 atoms): 197 to 869 s each on 16 vCPUs (Intel Xeon).", "levels of the glass in our DFT code, once with HSE06 and twice with dielectric-dependent PBE0, 6 runs (114 atoms): 261 to 738 s each on 16 vCPUs (AMD EPYC, Intel Xeon)."]}